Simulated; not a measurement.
{"formula": "Y4CoSn", "space_group": "C2/c", "property": "altermagnetism and spin splitting", "method": {"name": "r²SCAN", "program": "dft", "known_error": "Its classing of a given order agreed with a second analysis for all 137 antiferromagnets in our tests, so it is as sure as the calculated order and structure."}, "notes": ["The values leave out spin–orbit coupling.", "The remaining notes are on the crystal's structure and ground state.", "r²SCAN puts the magnetic metals Cr, Fe and Co too low in energy beside many of their compounds, so one that has been made can seem unstable, most of all where that element is among its competing phases.", "r²SCAN can give a metal moments that are too large, or that the real one lacks, and can choose the wrong order."], "structure": {"cell": {"a": 8.637, "b": 13.054, "c": 6.159, "beta": 109.4}, "sites": [["Y", "8f", 0.1068, 0.1674, 0.0505], ["Y", "8f", 0.2172, 0.4257, 0.3849], ["Co", "4e", 0, 1.0003, 0.25], ["Sn", "4e", 0, 0.6265, 0.25]], "relaxed_in": "r²SCAN", "starting_structure": "a calculated one from the Alexandria database"}, "values": {"is_altermagnet": false, "largest_spin_moment_within_a_sphere_μB": 1.15}, "ground_state": {"method": "r²SCAN", "program": "dft", "energy_above_hull_meV_per_atom": 82, "magnetic_order": "antiferromagnetic"}, "notes_on_the_results": {"notes": ["In the calculated order, spins are parallel out to 6.16 Å, and opposed in all of the Co–Co pairs at 7.83 Å and in all at 7.87 Å. The real crystal's pattern can be another.", "It isn't an altermagnet, since a translation takes one spin's atoms to the other's, which makes the two spins' bands the same at every k-point. None of the orders that were searched is one."]}}